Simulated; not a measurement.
{"formula": "LaIrPtAl2", "space_group": "P4/nmm", "property": "surface energy and work function", "of": {"face": "(1 0 0)", "termination": "LaIrPtAl2, with LaIrPtAl2 at 2.17 Å beneath it as cut"}, "method": {"name": "r²SCAN on a slab", "program": "dft", "known_error": "In our r²SCAN tests, work functions were 0.2 eV too low on average and up to 0.7 (37 faces of 16 crystals), and five elements' mean surface energies within 21% of measurement; compounds' are untested."}, "notes": ["The surface stress is rough: in our test on one face of a metal, it went from 0.8 to 1.9 N/m with the mesh and the thickness.", "The cut breaks 13.6 La–Al (3.30 to 3.43 Å), 9.1 La–Pt (3.34 Å), 4.5 Al–Al (3.07 Å), 4.5 Ir–Al (2.48 Å), 4.5 Ir–Ir (3.07 Å), 4.5 La–Ir (3.25 Å) and 4.5 Pt–Al (2.55 Å) bonds per nm², for the two new faces together.", "The slab is bare and stoichiometric. A learned potential (PET-OMat) chose its cut and starting positions, from which r²SCAN relaxed it. A reconstruction may have been missed, and no other thickness was tried.", "The values leave out spin–orbit coupling."], "values": {"surface_energy_J_per_m2": 1.58, "work_function_eV": 3.9, "tensile_surface_stress_averaged_over_directions_N_per_m": 1.2, "outer_atoms_move_out_from_slab_middle_A": {"La": 0.0, "Ir": -0.19, "Pt": -0.12, "Al": {"least": -0.09, "greatest": 0.24}}}, "structure": {"origin_choice": 2, "cell": {"a": 4.34, "c": 10.171}, "sites": [["La", "2c", 0.25, 0.25, 0.2383], ["Ir", "2a", 0.75, 0.25, 0], ["Pt", "2c", 0.25, 0.25, 0.6318], ["Al", "2b", 0.75, 0.25, 0.5], ["Al", "2c", 0.25, 0.25, 0.8817]], "relaxed_in": "r²SCAN", "starting_structure": "a guess, made by putting other elements into another crystal's structure, and relaxing or resizing it with learned potentials", "slab": {"atoms": 30, "thickness_A": 13.0, "surface_cell": {"a": 4.34, "b": 10.17, "gamma": 90.0}}}, "ground_state": {"method": "r²SCAN", "program": "dft", "energy_above_hull_meV_per_atom": 0, "magnetic_order": "none"}, "run_times": {"this_property": ["The learned potential PET-OMat, first guess at the structure, which DFT may not use (10 atoms): 10 s on 4 vCPUs (AMD EPYC).", "The learned potential PET-OMat, screening and relaxations of candidate slabs, 3 runs (at most 112 atoms): from 19 s (1 face) to 3.0 min (13 faces) on 16 vCPUs (Intel Xeon), summing to 4.0 min.", "r²SCAN relaxation in a fixed cell, 4 runs (cell with vacuum): from 25 s (20 atoms, 81 k-points, 5 steps) to 72 s (30 atoms, 36 k-points, 6 steps) on 16 vCPUs (Intel Xeon), summing to 3.5 min.", "r²SCAN single point, 8 runs: from 16 s (10 atoms, 1,183 k-points) to 66 s (30 atoms, 78 k-points, cell with vacuum) on 16 vCPUs (Intel Xeon), summing to 4.8 min.", "Together these used 3.3 vCPU-hours.", "These runs were for 4 cuts of its faces together."]}}